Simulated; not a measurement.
{"series": "X–H + H₂O → X–OH + H₂ (X is the site's own atom), at the dangling bond that H109 leaves in a stack of SiO₂ on relaxed Si₀.₇₅Ge₀.₂₅(001), and in stacks of the same bonding, by the channel's share of Ge", "what_changes": "the channel's share of Ge", "about": "These values are gathered from the members' own records, and the series may have further members that aren't given here. A pair of members is compared in the methods that have both. The methods disagree on it if two put it in opposite orders, each by more than any stated margin, and it's otherwise too close to tell if one is within that margin. Signs are counted likewise. A percentage is null where the mean size is within the margin. Agreement between methods doesn't show that they're right.", "quantities": [{"quantity": "the barrier from the start, in eV", "methods_and_checks": [{"for": ["50%: a dangling bond on Ge, backed by two Si and one Ge, with Si₀.₅Ge₀.₅"], "about": "Plane-wave PAW DFT, with waves that fade out about a cutoff of 510 eV and end at 561, the one k-point (¼, ¼, ¼) and 0.01 eV of Gaussian smearing. A learned potential proposed each route, and r²SCAN and HSE06 each relaxed its ends and its elastic band, unless a member's note says otherwise. The other hybrids are single points on HSE06's path, and the other functionals on r²SCAN's. Each member has its own lowest route, so the partner atoms can differ, as well as what the series changes. A route has a start and an end. Each is this route's own local minimum, with the reactants or the products side by side, and their lowest form can lie well under it. Against 10 measured activation energies of H₂'s reaction with dangling bonds and of the H's loss, with zero-point terms, HSE06 was 0.35 eV off on average (16% of their size). That missed our marks, but beat predicting no change between like cases. The others' mean misses were: HISS 0.36 eV (17%), r²SCAN 0.39 eV (18%). At the Si and Ge of a channel, its barriers counted from H₂ in the gas were on average 0.33 eV too low (21%), and its energies to free an H atom 0.48 eV too high (18%). Some of the measured barriers count from H₂ dissolved in the oxide, which could move that first error by 0.1 eV (6%) either way. Those are all in Si, SiGe, SiC or SiO₂, and no other material's, passivant's or step's energy was checked."}, {"for": ["75%: a dangling bond on Ge, backed by two Ge and one Si, with Si₀.₂₅Ge₀.₇₅"], "about": "Plane-wave PAW DFT, with waves that fade out about a cutoff of 510 eV and end at 561, the one k-point (¼, ¼, ¼) and 0.01 eV of Gaussian smearing. A learned potential proposed each route, and r²SCAN and HSE06 each relaxed its ends and its elastic band, unless a member's note says otherwise. The other hybrids are single points on HSE06's path, and the other functionals on r²SCAN's. Each member has its own lowest route, so the partner atoms can differ, as well as what the series changes. A route has a start and an end. Each is this route's own local minimum, with the reactants or the products side by side, and their lowest form can lie well under it. Against 10 measured activation energies of H₂'s reaction with dangling bonds and of the H's loss, with zero-point terms, HSE06 was 0.35 eV off on average (16% of their size). That missed our marks, but beat predicting no change between like cases. The others' mean misses were: HISS 0.36 eV (17%), r²SCAN 0.39 eV (18%). At the Si and Ge of a channel, its barriers counted from H₂ in the gas were on average 0.33 eV too low (21%), and its energies to free an H atom 0.48 eV too high (18%). Some of the measured barriers count from H₂ dissolved in the oxide, which could move that first error by 0.1 eV (6%) either way. Those are all in Si, SiGe, SiC or SiO₂, and no other material's, passivant's or step's energy was checked. On SiO₂ on relaxed Si₀.₂₅Ge₀.₇₅(001): The alloy's order has two planes of pure Ge and two of half Ge in turn, which a trend with depth will follow."}], "members": [{"member": "50%: a dangling bond on Ge, backed by two Si and one Ge, with Si₀.₅Ge₀.₅", "note": "In r²SCAN another route's end, with the products placed otherwise, lies 0.74 eV under this one's, so the barrier from there is that much higher.", "HSE06": 2.24, "HISS": 2.44, "r²SCAN": 2.18, "r²SCAN+rVV10": 2.18, "RPBE": 2.09}, {"member": "75%: a dangling bond on Ge, backed by two Ge and one Si, with Si₀.₂₅Ge₀.₇₅", "note": "In r²SCAN another route's end, with the products placed otherwise, lies 0.62 eV under this one's, so the barrier from there is that much higher.", "HSE06": 1.99, "HISS": 2.2, "r²SCAN": 2.08, "r²SCAN+rVV10": 2.07, "RPBE": 1.99}], "agreement": {"margin": 0.05, "all methods": {"on_each_member's_sign": {"agree": 2, "disagree": 0}, "on_each_pair's_order": {"agree": 1, "disagree": 0}}, "HISS against HSE06": {"on_each_member's_sign": {"agree": 2, "disagree": 0}, "on_each_pair's_order": {"agree": 1, "disagree": 0}, "mean_difference": 0.205, "mean_absolute_difference_as_percent_of_the_mean_size": 9.7, "mean_absolute_difference_in_changes_between_members_as_percent_of_their_mean_size": 4.0}, "r²SCAN against HSE06": {"on_each_member's_sign": {"agree": 2, "disagree": 0}, "on_each_pair's_order": {"agree": 1, "disagree": 0}, "mean_difference": 0.015, "mean_absolute_difference_as_percent_of_the_mean_size": 3.5, "mean_absolute_difference_in_changes_between_members_as_percent_of_their_mean_size": 60.0}, "r²SCAN+rVV10 against HSE06": {"on_each_member's_sign": {"agree": 2, "disagree": 0}, "on_each_pair's_order": {"agree": 1, "disagree": 0}, "mean_difference": 0.01, "mean_absolute_difference_as_percent_of_the_mean_size": 3.3, "mean_absolute_difference_in_changes_between_members_as_percent_of_their_mean_size": 56.0}, "RPBE against HSE06": {"on_each_member's_sign": {"agree": 2, "disagree": 0}, "on_each_pair's_order": {"agree": 1, "disagree": 0}, "mean_difference": -0.075, "mean_absolute_difference_as_percent_of_the_mean_size": 3.5, "mean_absolute_difference_in_changes_between_members_as_percent_of_their_mean_size": 60.0}}}, {"quantity": "the reverse barrier, in eV", "methods_and_checks": [{"for": ["50%: a dangling bond on Ge, backed by two Si and one Ge, with Si₀.₅Ge₀.₅"], "about": "Plane-wave PAW DFT, with waves that fade out about a cutoff of 510 eV and end at 561, the one k-point (¼, ¼, ¼) and 0.01 eV of Gaussian smearing. A learned potential proposed each route, and r²SCAN and HSE06 each relaxed its ends and its elastic band, unless a member's note says otherwise. The other hybrids are single points on HSE06's path, and the other functionals on r²SCAN's. Each member has its own lowest route, so the partner atoms can differ, as well as what the series changes. A route has a start and an end. Each is this route's own local minimum, with the reactants or the products side by side, and their lowest form can lie well under it. Against 10 measured activation energies of H₂'s reaction with dangling bonds and of the H's loss, with zero-point terms, HSE06 was 0.35 eV off on average (16% of their size). That missed our marks, but beat predicting no change between like cases. The others' mean misses were: HISS 0.36 eV (17%), r²SCAN 0.39 eV (18%). At the Si and Ge of a channel, its barriers counted from H₂ in the gas were on average 0.33 eV too low (21%), and its energies to free an H atom 0.48 eV too high (18%). Some of the measured barriers count from H₂ dissolved in the oxide, which could move that first error by 0.1 eV (6%) either way. Those are all in Si, SiGe, SiC or SiO₂, and no other material's, passivant's or step's energy was checked."}, {"for": ["75%: a dangling bond on Ge, backed by two Ge and one Si, with Si₀.₂₅Ge₀.₇₅"], "about": "Plane-wave PAW DFT, with waves that fade out about a cutoff of 510 eV and end at 561, the one k-point (¼, ¼, ¼) and 0.01 eV of Gaussian smearing. A learned potential proposed each route, and r²SCAN and HSE06 each relaxed its ends and its elastic band, unless a member's note says otherwise. The other hybrids are single points on HSE06's path, and the other functionals on r²SCAN's. Each member has its own lowest route, so the partner atoms can differ, as well as what the series changes. A route has a start and an end. Each is this route's own local minimum, with the reactants or the products side by side, and their lowest form can lie well under it. Against 10 measured activation energies of H₂'s reaction with dangling bonds and of the H's loss, with zero-point terms, HSE06 was 0.35 eV off on average (16% of their size). That missed our marks, but beat predicting no change between like cases. The others' mean misses were: HISS 0.36 eV (17%), r²SCAN 0.39 eV (18%). At the Si and Ge of a channel, its barriers counted from H₂ in the gas were on average 0.33 eV too low (21%), and its energies to free an H atom 0.48 eV too high (18%). Some of the measured barriers count from H₂ dissolved in the oxide, which could move that first error by 0.1 eV (6%) either way. Those are all in Si, SiGe, SiC or SiO₂, and no other material's, passivant's or step's energy was checked. On SiO₂ on relaxed Si₀.₂₅Ge₀.₇₅(001): The alloy's order has two planes of pure Ge and two of half Ge in turn, which a trend with depth will follow."}], "members": [{"member": "50%: a dangling bond on Ge, backed by two Si and one Ge, with Si₀.₅Ge₀.₅", "note": "In r²SCAN another route's end, with the products placed otherwise, lies 0.74 eV under this one's, so the barrier from there is that much higher.", "HSE06": 1.1, "HISS": 1.26, "r²SCAN": 1.07, "r²SCAN+rVV10": 1.06, "RPBE": 0.98}, {"member": "75%: a dangling bond on Ge, backed by two Ge and one Si, with Si₀.₂₅Ge₀.₇₅", "note": "In r²SCAN another route's end, with the products placed otherwise, lies 0.62 eV under this one's, so the barrier from there is that much higher.", "HSE06": 0.95, "HISS": 1.1, "r²SCAN": 1.05, "r²SCAN+rVV10": 1.03, "RPBE": 0.98}], "agreement": {"margin": 0.05, "all methods": {"on_each_member's_sign": {"agree": 2, "disagree": 0}, "on_each_pair's_order": {"agree": 0, "disagree": 0, "too_close_to_tell": 1}}, "HISS against HSE06": {"on_each_member's_sign": {"agree": 2, "disagree": 0}, "on_each_pair's_order": {"agree": 1, "disagree": 0}, "mean_difference": 0.155, "mean_absolute_difference_as_percent_of_the_mean_size": 15.1, "mean_absolute_difference_in_changes_between_members_as_percent_of_their_mean_size": 6.7}, "r²SCAN against HSE06": {"on_each_member's_sign": {"agree": 2, "disagree": 0}, "on_each_pair's_order": {"agree": 0, "disagree": 0, "too_close_to_tell": 1}, "mean_difference": 0.035, "mean_absolute_difference_as_percent_of_the_mean_size": 6.3, "mean_absolute_difference_in_changes_between_members_as_percent_of_their_mean_size": 86.7}, "r²SCAN+rVV10 against HSE06": {"on_each_member's_sign": {"agree": 2, "disagree": 0}, "on_each_pair's_order": {"agree": 0, "disagree": 0, "too_close_to_tell": 1}, "mean_difference": 0.02, "mean_absolute_difference_as_percent_of_the_mean_size": 5.9, "mean_absolute_difference_in_changes_between_members_as_percent_of_their_mean_size": 80.0}, "RPBE against HSE06": {"on_each_member's_sign": {"agree": 2, "disagree": 0}, "on_each_pair's_order": {"agree": 0, "disagree": 0, "too_close_to_tell": 1}, "mean_difference": -0.045, "mean_absolute_difference_as_percent_of_the_mean_size": 7.3, "mean_absolute_difference_in_changes_between_members_as_percent_of_their_mean_size": 100.0}}}, {"quantity": "the reaction energy, in eV", "methods_and_checks": [{"for": ["50%: a dangling bond on Ge, backed by two Si and one Ge, with Si₀.₅Ge₀.₅"], "about": "Plane-wave PAW DFT, with waves that fade out about a cutoff of 510 eV and end at 561, the one k-point (¼, ¼, ¼) and 0.01 eV of Gaussian smearing. A learned potential proposed each route, and r²SCAN and HSE06 each relaxed its ends and its elastic band, unless a member's note says otherwise. The other hybrids are single points on HSE06's path, and the other functionals on r²SCAN's. Each member has its own lowest route, so the partner atoms can differ, as well as what the series changes. A route has a start and an end. Each is this route's own local minimum, with the reactants or the products side by side, and their lowest form can lie well under it. Against 10 measured activation energies of H₂'s reaction with dangling bonds and of the H's loss, with zero-point terms, HSE06 was 0.35 eV off on average (16% of their size). That missed our marks, but beat predicting no change between like cases. The others' mean misses were: HISS 0.36 eV (17%), r²SCAN 0.39 eV (18%). At the Si and Ge of a channel, its barriers counted from H₂ in the gas were on average 0.33 eV too low (21%), and its energies to free an H atom 0.48 eV too high (18%). Some of the measured barriers count from H₂ dissolved in the oxide, which could move that first error by 0.1 eV (6%) either way. Those are all in Si, SiGe, SiC or SiO₂, and no other material's, passivant's or step's energy was checked."}, {"for": ["75%: a dangling bond on Ge, backed by two Ge and one Si, with Si₀.₂₅Ge₀.₇₅"], "about": "Plane-wave PAW DFT, with waves that fade out about a cutoff of 510 eV and end at 561, the one k-point (¼, ¼, ¼) and 0.01 eV of Gaussian smearing. A learned potential proposed each route, and r²SCAN and HSE06 each relaxed its ends and its elastic band, unless a member's note says otherwise. The other hybrids are single points on HSE06's path, and the other functionals on r²SCAN's. Each member has its own lowest route, so the partner atoms can differ, as well as what the series changes. A route has a start and an end. Each is this route's own local minimum, with the reactants or the products side by side, and their lowest form can lie well under it. Against 10 measured activation energies of H₂'s reaction with dangling bonds and of the H's loss, with zero-point terms, HSE06 was 0.35 eV off on average (16% of their size). That missed our marks, but beat predicting no change between like cases. The others' mean misses were: HISS 0.36 eV (17%), r²SCAN 0.39 eV (18%). At the Si and Ge of a channel, its barriers counted from H₂ in the gas were on average 0.33 eV too low (21%), and its energies to free an H atom 0.48 eV too high (18%). Some of the measured barriers count from H₂ dissolved in the oxide, which could move that first error by 0.1 eV (6%) either way. Those are all in Si, SiGe, SiC or SiO₂, and no other material's, passivant's or step's energy was checked. On SiO₂ on relaxed Si₀.₂₅Ge₀.₇₅(001): The alloy's order has two planes of pure Ge and two of half Ge in turn, which a trend with depth will follow."}], "members": [{"member": "50%: a dangling bond on Ge, backed by two Si and one Ge, with Si₀.₅Ge₀.₅", "note": "In r²SCAN another route's end, with the products placed otherwise, lies 0.74 eV under this one's, so the barrier from there is that much higher.", "HSE06": 1.14, "HISS": 1.17, "r²SCAN": 1.12, "r²SCAN+rVV10": 1.12, "RPBE": 1.12}, {"member": "75%: a dangling bond on Ge, backed by two Ge and one Si, with Si₀.₂₅Ge₀.₇₅", "note": "In r²SCAN another route's end, with the products placed otherwise, lies 0.62 eV under this one's, so the barrier from there is that much higher.", "HSE06": 1.04, "HISS": 1.1, "r²SCAN": 1.03, "r²SCAN+rVV10": 1.04, "RPBE": 1.0}], "agreement": {"margin": 0.05, "all methods": {"on_each_member's_sign": {"agree": 2, "disagree": 0}, "on_each_pair's_order": {"agree": 1, "disagree": 0}}, "HISS against HSE06": {"on_each_member's_sign": {"agree": 2, "disagree": 0}, "on_each_pair's_order": {"agree": 1, "disagree": 0}, "mean_difference": 0.045, "mean_absolute_difference_as_percent_of_the_mean_size": 4.1, "mean_absolute_difference_in_changes_between_members_as_percent_of_their_mean_size": 30.0}, "r²SCAN against HSE06": {"on_each_member's_sign": {"agree": 2, "disagree": 0}, "on_each_pair's_order": {"agree": 1, "disagree": 0}, "mean_difference": -0.015, "mean_absolute_difference_as_percent_of_the_mean_size": 1.4, "mean_absolute_difference_in_changes_between_members_as_percent_of_their_mean_size": 10.0}, "r²SCAN+rVV10 against HSE06": {"on_each_member's_sign": {"agree": 2, "disagree": 0}, "on_each_pair's_order": {"agree": 1, "disagree": 0}, "mean_difference": -0.01, "mean_absolute_difference_as_percent_of_the_mean_size": 0.9, "mean_absolute_difference_in_changes_between_members_as_percent_of_their_mean_size": 20.0}, "RPBE against HSE06": {"on_each_member's_sign": {"agree": 2, "disagree": 0}, "on_each_pair's_order": {"agree": 1, "disagree": 0}, "mean_difference": -0.03, "mean_absolute_difference_as_percent_of_the_mean_size": 2.8, "mean_absolute_difference_in_changes_between_members_as_percent_of_their_mean_size": 20.0}}}, {"quantity": "the top's height over the separated reactants, with the site neutral, any molecule in the gas and any carrier at the band edge of the material that each member names, in eV", "methods_and_checks": [{"for": ["50%: a dangling bond on Ge, backed by two Si and one Ge, with Si₀.₅Ge₀.₅"], "about": "Plane-wave PAW DFT, with waves that fade out about a cutoff of 510 eV and end at 561, the one k-point (¼, ¼, ¼) and 0.01 eV of Gaussian smearing. A learned potential proposed each route, and r²SCAN and HSE06 each relaxed its ends and its elastic band, unless a member's note says otherwise. The other hybrids are single points on HSE06's path, and the other functionals on r²SCAN's. Each member has its own lowest route, so the partner atoms can differ, as well as what the series changes. A route has a start and an end. Each is this route's own local minimum, with the reactants or the products side by side, and their lowest form can lie well under it. Against 10 measured activation energies of H₂'s reaction with dangling bonds and of the H's loss, with zero-point terms, HSE06 was 0.35 eV off on average (16% of their size). That missed our marks, but beat predicting no change between like cases. The others' mean misses were: HISS 0.36 eV (17%), r²SCAN 0.39 eV (18%). At the Si and Ge of a channel, its barriers counted from H₂ in the gas were on average 0.33 eV too low (21%), and its energies to free an H atom 0.48 eV too high (18%). Some of the measured barriers count from H₂ dissolved in the oxide, which could move that first error by 0.1 eV (6%) either way. Those are all in Si, SiGe, SiC or SiO₂, and no other material's, passivant's or step's energy was checked."}, {"for": ["75%: a dangling bond on Ge, backed by two Ge and one Si, with Si₀.₂₅Ge₀.₇₅"], "about": "Plane-wave PAW DFT, with waves that fade out about a cutoff of 510 eV and end at 561, the one k-point (¼, ¼, ¼) and 0.01 eV of Gaussian smearing. A learned potential proposed each route, and r²SCAN and HSE06 each relaxed its ends and its elastic band, unless a member's note says otherwise. The other hybrids are single points on HSE06's path, and the other functionals on r²SCAN's. Each member has its own lowest route, so the partner atoms can differ, as well as what the series changes. A route has a start and an end. Each is this route's own local minimum, with the reactants or the products side by side, and their lowest form can lie well under it. Against 10 measured activation energies of H₂'s reaction with dangling bonds and of the H's loss, with zero-point terms, HSE06 was 0.35 eV off on average (16% of their size). That missed our marks, but beat predicting no change between like cases. The others' mean misses were: HISS 0.36 eV (17%), r²SCAN 0.39 eV (18%). At the Si and Ge of a channel, its barriers counted from H₂ in the gas were on average 0.33 eV too low (21%), and its energies to free an H atom 0.48 eV too high (18%). Some of the measured barriers count from H₂ dissolved in the oxide, which could move that first error by 0.1 eV (6%) either way. Those are all in Si, SiGe, SiC or SiO₂, and no other material's, passivant's or step's energy was checked. On SiO₂ on relaxed Si₀.₂₅Ge₀.₇₅(001): The alloy's order has two planes of pure Ge and two of half Ge in turn, which a trend with depth will follow."}], "members": [{"member": "50%: a dangling bond on Ge, backed by two Si and one Ge, with Si₀.₅Ge₀.₅", "note": "In r²SCAN another route's end, with the products placed otherwise, lies 0.74 eV under this one's, so the barrier from there is that much higher.", "HSE06": 2.2, "HISS": 2.34, "r²SCAN": 1.89, "r²SCAN+rVV10": 1.68, "RPBE": 2.39}, {"member": "75%: a dangling bond on Ge, backed by two Ge and one Si, with Si₀.₂₅Ge₀.₇₅", "note": "In r²SCAN another route's end, with the products placed otherwise, lies 0.62 eV under this one's, so the barrier from there is that much higher.", "HSE06": 1.94, "HISS": 2.09, "r²SCAN": 1.79, "r²SCAN+rVV10": 1.58, "RPBE": 2.3}], "agreement": {"margin": 0.05, "all methods": {"on_each_member's_sign": {"agree": 2, "disagree": 0}, "on_each_pair's_order": {"agree": 1, "disagree": 0}}, "HISS against HSE06": {"on_each_member's_sign": {"agree": 2, "disagree": 0}, "on_each_pair's_order": {"agree": 1, "disagree": 0}, "mean_difference": 0.145, "mean_absolute_difference_as_percent_of_the_mean_size": 7.0, "mean_absolute_difference_in_changes_between_members_as_percent_of_their_mean_size": 3.8}, "r²SCAN against HSE06": {"on_each_member's_sign": {"agree": 2, "disagree": 0}, "on_each_pair's_order": {"agree": 1, "disagree": 0}, "mean_difference": -0.23, "mean_absolute_difference_as_percent_of_the_mean_size": 11.1, "mean_absolute_difference_in_changes_between_members_as_percent_of_their_mean_size": 61.5}, "r²SCAN+rVV10 against HSE06": {"on_each_member's_sign": {"agree": 2, "disagree": 0}, "on_each_pair's_order": {"agree": 1, "disagree": 0}, "mean_difference": -0.44, "mean_absolute_difference_as_percent_of_the_mean_size": 21.3, "mean_absolute_difference_in_changes_between_members_as_percent_of_their_mean_size": 61.5}, "RPBE against HSE06": {"on_each_member's_sign": {"agree": 2, "disagree": 0}, "on_each_pair's_order": {"agree": 1, "disagree": 0}, "mean_difference": 0.275, "mean_absolute_difference_as_percent_of_the_mean_size": 13.3, "mean_absolute_difference_in_changes_between_members_as_percent_of_their_mean_size": 65.4}}}]}